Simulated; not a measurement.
{"formula": "Ca5Si2O8(SO4)", "space_group": "Pnma", "property": "electric field gradients and quadrupole couplings", "method": {"name": "r²SCAN", "program": "dft", "known_error": "In our tests on 74 crystals, 83 quadrupole couplings of various elements lay typically 10% from the measured ones, and within 25% four times in five, though small ones can be far off."}, "notes": ["The gradients are for atoms at rest. Vzz is the tensor's principal value of largest size. A coupling is the size of eQVzz/h, for the isotope's tabulated quadrupole moment Q (Stone, IAEA, INDC(NDS)-0833, 2021). A site's number counts its element's sites in the structure's order.", "The remaining notes are on the crystal's structure and ground state.", "The gap in r²SCAN is typically 20 to 30% too narrow, by our tests."], "values": {"sites": {"Ca1": {"Vzz_1e21_V_per_m2": 5.64, "asymmetry": 0.11, "isotope": "43Ca", "quadrupole_coupling_size_MHz": 5.57, "highest_NQR_line_MHz": 1.19}, "Ca2": {"Vzz_1e21_V_per_m2": -4.71, "asymmetry": 0.76, "isotope": "43Ca", "quadrupole_coupling_size_MHz": 4.65, "highest_NQR_line_MHz": 0.935}, "Ca3": {"Vzz_1e21_V_per_m2": -3.36, "asymmetry": 0.55, "isotope": "43Ca", "quadrupole_coupling_size_MHz": 3.32, "highest_NQR_line_MHz": 0.688}, "Si": {"Vzz_1e21_V_per_m2": 1.56, "asymmetry": 0.52}, "S": {"Vzz_1e21_V_per_m2": -0.75, "asymmetry": 0.72, "isotope": "33S", "quadrupole_coupling_size_MHz": 1.26, "highest_NQR_line_MHz": 0.68}, "O1": {"Vzz_1e21_V_per_m2": 13.3, "asymmetry": 0.08, "Vzz_axis": "towards a neighbouring S", "isotope": "17O", "quadrupole_coupling_size_MHz": 8.26, "highest_NQR_line_MHz": 2.47}, "O2": {"Vzz_1e21_V_per_m2": 13.2, "asymmetry": 0.08, "Vzz_axis": "towards a neighbouring S", "isotope": "17O", "quadrupole_coupling_size_MHz": 8.16, "highest_NQR_line_MHz": 2.45}, "O3": {"Vzz_1e21_V_per_m2": 4.31, "asymmetry": 0.3, "Vzz_axis": "at 15° to its shortest bond (to Si)", "isotope": "17O", "quadrupole_coupling_size_MHz": 2.67, "highest_NQR_line_MHz": 0.786}, "O4": {"Vzz_1e21_V_per_m2": 13.1, "asymmetry": 0.09, "Vzz_axis": "towards a neighbouring S", "isotope": "17O", "quadrupole_coupling_size_MHz": 8.13, "highest_NQR_line_MHz": 2.44}, "O5": {"Vzz_1e21_V_per_m2": 3.97, "asymmetry": 0.28, "Vzz_axis": "at 13° to its shortest bond (to Si)", "isotope": "17O", "quadrupole_coupling_size_MHz": 2.46, "highest_NQR_line_MHz": 0.726}, "O6": {"Vzz_1e21_V_per_m2": 3.86, "asymmetry": 0.28, "Vzz_axis": "towards a neighbouring Si", "isotope": "17O", "quadrupole_coupling_size_MHz": 2.39, "highest_NQR_line_MHz": 0.705}, "O7": {"Vzz_1e21_V_per_m2": 3.83, "asymmetry": 0.6, "Vzz_axis": "towards a neighbouring Si", "isotope": "17O", "quadrupole_coupling_size_MHz": 2.37, "highest_NQR_line_MHz": 0.67}}}, "structure": {"cell": {"a": 6.834, "b": 15.364, "c": 10.167}, "sites": [["Ca", "4c", 0.0482, 0.25, 0.1896], ["Ca", "8d", 0.1366, 0.5867, 0.5678], ["Ca", "8d", 0.144, 0.5963, 0.1589], ["Si", "8d", 0.1534, 0.5747, 0.8668], ["S", "4c", 0.0183, 0.25, 0.587], ["O", "4c", 0.2334, 0.25, 0.6015], ["O", "4c", 0.4556, 0.25, 0.0528], ["O", "8d", 0.0322, 0.1098, 0.0451], ["O", "8d", 0.0625, 0.6704, 0.3516], ["O", "8d", 0.1112, 0.0085, 0.7695], ["O", "8d", 0.1812, 0.0503, 0.4764], ["O", "8d", 0.2144, 0.6543, 0.7691]], "relaxed_in": "r²SCAN", "starting_structure": "a measured one from the Crystallography Open Database"}, "ground_state": {"method": "r²SCAN", "program": "dft", "energy_above_hull_meV_per_atom": 2, "magnetic_order": "none"}, "notes_on_the_results": {"notes": ["By Löwdin's projections, O1's p orbital along the axis of Vzz holds 1.44 electrons, and the two across it 1.78 each on average; O2's p orbital along the axis of Vzz holds 1.44 electrons, and the two across it 1.78 each on average; O4's p orbital along the axis of Vzz holds 1.45 electrons, and the two across it 1.78 each on average. These counts move charge from anions to cations, so they compare only between sites with like neighbours, and to about 0.03 electron. In our tests such counts followed large changes of a gradient, but not always those of about 10%."]}, "run_times": {"this_property": ["r²SCAN single point with electric field gradients (80 atoms, 36 k-points): 41 s on 16 vCPUs (AMD EPYC).", "r²SCAN single point (80 atoms, 36 k-points): 68 s on 16 vCPUs (AMD EPYC).", "Together these used 29 vCPU-minutes."]}}